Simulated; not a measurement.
{"formula": "Sr3Al2Bi4", "space_group": "C2/c", "property": "electric field gradients and quadrupole couplings", "method": {"name": "r²SCAN+rVV10", "program": "dft", "known_error": "In our tests on 74 crystals, 83 quadrupole couplings of various elements lay typically 10% from the measured ones, and within 25% four times in five, though small ones can be far off."}, "notes": ["The gradients are for atoms at rest. Vzz is the tensor's principal value of largest size. A coupling is the size of eQVzz/h, for the isotope's tabulated quadrupole moment Q (Stone, IAEA, INDC(NDS)-0833, 2021, and for Bi arXiv:2503.19488). A site's number counts its element's sites in the structure's order. The gradients are calculated with harder PAW data than usual, which can change the gradients at elements other than Bi by about a tenth.", "Spin–orbit coupling is left out, which can move the gradients at and beside Bi. In our tests it moved some heavy elements' by next to nothing, and Bi's in Bi₂Se₃ by over half.", "The remaining notes are on the crystal's structure and ground state.", "The ground state's two gaps alone don't show whether spin–orbit coupling has inverted the bands.", "Without spin–orbit coupling, the gap in r²SCAN+rVV10 of a compound of Pb, Bi or Po can be far wider than the real one, as it is in PbTe and Bi₂Te₃.", "With spin–orbit coupling a gap in r²SCAN+rVV10 is usually too narrow, unless the bands are inverted, so it needn't be nearer the real one than the gap without."], "caution": "Some of these results are doubtful; see the notes after them.", "structure": {"cell": {"a": 14.705, "b": 11.455, "c": 7.319, "beta": 91.61}, "sites": [["Sr", "4e", 0, 0.1002, 0.25], ["Sr", "8f", 0.1235, 0.375, 0.9766], ["Al", "8f", 0.2059, 0.1229, 0.5804], ["Bi", "8f", 0.1111, 0.3278, 0.4783], ["Bi", "8f", 0.1542, 0.0889, 0.9329]], "relaxed_in": "r²SCAN+rVV10", "starting_structure": "a calculated one from the Alexandria database"}, "values": {"sites": {"Sr1": {"Vzz_1e21_V_per_m2": -0.91, "asymmetry": 0.06, "isotope": "87Sr", "quadrupole_coupling_size_MHz": 6.7, "highest_NQR_line_MHz": 1.12}, "Sr2": {"Vzz_1e21_V_per_m2": 2.27, "asymmetry": 0.39, "isotope": "87Sr", "quadrupole_coupling_size_MHz": 16.8, "highest_NQR_line_MHz": 2.76}, "Al": {"Vzz_1e21_V_per_m2": 0.56, "asymmetry": 0.81, "isotope": "27Al", "quadrupole_coupling_size_MHz": 1.97, "highest_NQR_line_MHz": 0.539}, "Bi1": {"Vzz_1e21_V_per_m2": -28.4, "asymmetry": 0.22, "Vzz_axis": "at 82° to its shortest bond (to Al)", "isotope": "209Bi", "quadrupole_coupling_size_MHz": 290, "highest_NQR_line_MHz": 48.2}, "Bi2": {"Vzz_1e21_V_per_m2": 34.2, "asymmetry": 0.97, "Vzz_axis": "at 44° to its shortest bond (to Al)", "isotope": "209Bi", "quadrupole_coupling_size_MHz": 349, "highest_NQR_line_MHz": 53.4}}}, "ground_state": {"method": "r²SCAN+rVV10", "program": "dft", "energy_above_hull_meV_per_atom": 13, "magnetic_order": "none"}, "notes_on_the_results": {"notes": ["By Löwdin's projections, Bi1's p orbital along the axis of Vzz holds 1.42 electrons, and the two across it 1.21 each on average; Bi2's p orbital along the axis of Vzz holds 1.11 electrons, and the two across it 1.35 each on average. These counts move charge from anions to cations, so they compare only between sites with like neighbours, and to about 0.03 electron. In our tests such counts followed large changes of a gradient, but not always those of about 10%.", "Where the asymmetry is near 1, Vzz's sign and axis say little."]}, "run_times": {"this_property": ["r²SCAN+rVV10 single point with electric field gradients (18 atoms, 72 k-points, 800 eV cutoff): 39 s on 16 vCPUs (AMD EPYC).", "r²SCAN+rVV10 single point (18 atoms, 72 k-points): 24 s on 16 vCPUs (AMD EPYC).", "Together these used 17 vCPU-minutes."]}}